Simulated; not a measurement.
{"formula": "ZrPt", "space_group": "Cmcm", "property": "relaxed structure and ground state", "method": {"name": "PBE", "program": "dft", "in_general": "The crystal is relaxed with density functional theory in a plane-wave PAW code, using PBE, a GGA functional, with spin. DFT starts from a learned potential's guess (PET-MAD or PET-OMat) where that lies near the starting structure, and from the starting structure too where the guess goes far. A few collinear magnetic orders are tried wherever a moment survives, and the relaxation keeps the starting symmetry unless such an order lowers it. All this is at 0 K, for perfectly ordered crystals, without zero-point energy, spin–orbit coupling, a Hubbard U or long-range dispersion forces."}, "values": {"volume_Å3_per_atom": 19.36, "density_g_per_cm3": 12.28, "formation_energy_eV_per_atom": -1.103, "band_gap_eV": 0.0, "magnetic_order": "none"}, "structure": {"cell": {"a": 3.446, "b": 10.419, "c": 4.315}, "sites": [["Zr", "4c", 0, 0.1416, 0.25], ["Pt", "4c", 0, 0.408, 0.25]], "relaxed_in": "PBE", "starting_structure": "a calculated one from the Materials Project", "before_relaxation": {"space_group": "Cmcm", "cell": {"a": 3.433, "b": 10.407, "c": 4.282}, "sites": [["Zr", "4c", 0, 0.1413, 0.25], ["Pt", "4c", 0, 0.4077, 0.25]]}}, "notes_on_the_results": {"notes": ["Relaxed ZrPt: space group Cmcm, 4 atoms in the primitive cell, 19.36 Å³ per atom, 12.28 g/cm³", "Neighbours: Zr has 7 Pt (1 at 2.78, 4 at 2.81 and 2 at 2.98 Å) and 8 Zr (2 at 3.45, 4 at 3.57 and 2 at 3.65 Å). Pt has 7 Zr (1 at 2.78, 4 at 2.81 and 2 at 2.98 Å) and 2 Pt at 2.89 Å.", "Formation energy: −1.103 eV per atom, from hcp Zr (space group P6_3/mmc) and fcc Pt (space group Fm-3m).", "Magnetism: no moments. No lower state came from starting with parallel spins.", "Band gap (PBE): none, so it is a metal. The density of states at the Fermi level, averaged over about 0.1 eV, is 0.42 per eV per atom."]}, "run_times": {"this_calculation": ["PBE single point, 4 runs (4 atoms): from 4 s (144 k-points, spin-polarised) to 6 s (420 k-points, spin-polarised, light settings) on 4 vCPUs (AMD EPYC), summing to 18 s.", "PBE relaxation (4 atoms, 480 k-points, 6 steps): 11 s on 4 vCPUs (AMD EPYC).", "PBE relaxation (4 atoms, 3,000 k-points, 7 steps): 9 s on 16 vCPUs (AMD EPYC).", "PBE single point with band energies (4 atoms, 576 k-points, bands at 446 k-points): 9 s on 4 vCPUs (AMD EPYC).", "Together these used 4.9 vCPU-minutes."]}}